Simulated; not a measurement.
{"formula": "Cs2NaFe(CN)6", "space_group": "P2_1/c", "property": "relaxed structure and formation energy", "method": {"name": "r²SCAN", "program": "dft", "known_error": "On compounds other than oxides and halides in our tests, it missed measured formation enthalpies by 0.06 eV per atom and volumes by 1.6% on average. Its competing phases and elements may have used any of our builds. Put on one zero, their energies agreed within 0.13 meV per atom in nine of ten, but about one magnetic run in fifty ended in another state."}, "notes": ["A learned potential took the relaxation's first steps, and DFT finished it. No distortion of lower symmetry was looked for, except any that an order of spins or orbitals brings, so the crystal may be unstable against one.", "The hull is built from a list of measured and predicted phases of these elements, in the same method. Most of those were relaxed by a learned potential and then loosely by DFT, which in a few left the potential's cell as it was.", "In our tests the cohesive energies of 22 transition metals missed by 0.4 eV per atom on average, and a compound carries its elements' errors in proportion.", "A label such as C1 counts that element's sites, in the structure's order.", "Our list of phases has no other structure of this formula, so none was compared.", "r²SCAN can choose the wrong magnetic order, or give one to a crystal that really has none."], "caution": "Some of these results are doubtful; see the notes after them.", "values": {"formation_energy_eV_per_atom": -0.196, "energy_above_hull_meV_per_atom": 95, "cohesive_energy_eV_per_atom": 5.29, "band_gap_eV": 0.89, "gap_is_direct": false, "least_direct_gap_eV": 0.93, "density_g_per_cm3": 2.64, "volume_Å3_per_atom": 19.66, "magnetic_order": "ferromagnetic", "kind_of_order_is_decided_in_this_method": false, "net_moment_μB_per_formula_unit": 1.0, "dimensions_of_bonding": 3, "is_polar": false, "nearest_neighbours_Å": {"C–N": 1.16, "Fe–C": 1.91, "Na–N": 2.46, "Cs–N": 3.3}, "neighbours": {"Cs": "8 N at 3.30 to 3.85 Å and 8 C at 3.52 to 3.83 Å [1 more C at 4.16 Å]", "Na": "6 N (2 at 2.46, 2 at 2.48 and 2 at 2.50 Å) [NaN₆ octahedron]", "Fe": "6 C at 1.91 Å [FeC₆ octahedron]", "C1 and C2": "1 N at 1.16 Å, 1 Fe at 1.91 Å (N–C–Fe 180°) and 2 Cs at 3.52 to 3.66 Å", "C3": "1 N at 1.16 Å and 1 Fe at 1.91 Å (N–C–Fe 178°)", "N1": "1 C at 1.16 Å, 1 Na at 2.46 Å and 2 Cs at 3.34 and 3.41 Å", "N2 and N3": "1 C at 1.16 Å, 1 Na at 2.48 to 2.50 Å and 3 Cs at 3.30 to 3.85 Å"}, "lowest_mixture_of_other_formulas": [{"formula": "CsC2N3", "space_group": "P1", "share_of_atoms": 0.375, "formation_energy_eV_per_atom": -0.25, "structure_is_from": "our own calculations"}, {"formula": "C", "share_of_atoms": 0.188}, {"formula": "Cs2CN2", "space_group": "C2/m", "share_of_atoms": 0.156, "formation_energy_eV_per_atom": -0.566, "structure_is_from": "the Materials Project"}, {"formula": "Na2CN2", "space_group": "C2/m", "share_of_atoms": 0.156, "formation_energy_eV_per_atom": -0.58, "structure_is_from": "the Materials Project"}, {"formula": "FeN", "space_group": "F-43m", "share_of_atoms": 0.125, "formation_energy_eV_per_atom": -0.15, "structure_is_from": "the Materials Project"}], "energy_above_that_mixture_meV_per_atom": 95}, "measured": ["Measured at an unlisted temperature: a = 7.573 Å, b = 7.709 Å, c = 13.247 Å and β = 124.86° (Journal of the Chemical Society. Dalton Transactions, Inorganic Chemistry, page 309, 1977; COD 4031452). The relaxed volume is 0.9% smaller. In the measured cell, the relaxed fractional coordinates put every atom within 0.12 Å of its measured place. One C atom's nearest N in the measured crystal lies at 1.13 Å, and in the relaxed one those two lie 1.16 Å apart. Either the calculation or the measurement may be at fault, since published coordinates are often much less sure than the cell.", "Measured: volume 19.83 Å³/atom (diffraction)."], "structure": {"cell": {"a": 7.544, "b": 7.745, "c": 13.24, "beta": 125.59}, "sites": [["Cs", "4e", 0.2643, 0.0481, 0.7499], ["Na", "2a", 0, 0, 0], ["Fe", "2d", 0.5, 0, 0.5], ["C", "4e", 0.2756, 0.014, 0.3259], ["C", "4e", 0.3236, 0.644, 0.0258], ["C", "4e", 0.3764, 0.1969, 0.5249], ["N", "4e", 0.139, 0.0229, 0.2198], ["N", "4e", 0.2174, 0.7325, 0.0419], ["N", "4e", 0.3061, 0.1825, 0.0428]], "relaxed_in": "r²SCAN", "before_relaxation": {"source": "a measured one from the Crystallography Open Database", "space_group": "P2_1/c", "cell": {"a": 7.573, "b": 7.709, "c": 13.247, "beta": 124.86}, "sites": [["Cs", "4e", 0.2592, 0.0404, 0.75], ["Na", "2a", 0, 0, 0], ["Fe", "2d", 0.5, 0, 0.5], ["C", "4e", 0.2848, 0.0061, 0.3253], ["C", "4e", 0.3133, 0.6422, 0.0192], ["C", "4e", 0.3807, 0.2054, 0.5242], ["N", "4e", 0.1533, 0.0147, 0.2213], ["N", "4e", 0.2029, 0.7274, 0.0328], ["N", "4e", 0.3071, 0.1768, 0.0378]]}}, "notes_on_the_results": {"notes": ["The formation energy is relative to bcc Cs, bcc Na, ferromagnetic bcc Fe, graphite and N₂ molecules.", "The relaxed crystal is itself among the listed phases, one from the Materials Project, and the Materials Project or the COD lists a sample in its space group.", "The magnetic order is undecided, since the lowest states are too close to rank with confidence. The spins lie 7.5 Å or more apart and hardly couple, so they would be paramagnetic at all but the lowest temperatures.", "The gap depends on the order: in r²SCAN and on the same k-points, another state, with opposed spins and no net moment, has a gap that is 0.05 eV wider.", "The band gap is indirect, from the zone-boundary point k = (0.5, 0.5, −0.5) to Γ. Both edges of the gap belong to the minority spin. The least direct gap within one spin lies at Γ. Here k is in the reciprocal axes of the conventional cell.", "Without a U, the gap in r²SCAN of a compound with moments on an open d shell can be several times too narrow."]}, "run_times": {"relaxation_and_ground_state": ["The learned potential PET-OMat, first guess at the structure, which DFT may not use (32 atoms): 11 s on 4 vCPUs (AMD EPYC).", "r²SCAN single point, 13 runs: from 6 s (32 atoms, 36 k-points, light settings) to 2.7 min (32 atoms, 72 k-points, spin-polarised) on 16 vCPUs, summing to 7.7 min.", "r²SCAN relaxation (32 atoms, 36 k-points, spin-polarised, 7 steps): 42 s on 16 vCPUs (AMD EPYC).", "r²SCAN single point with band energies, 2 runs (32 atoms, 72 k-points, spin-polarised): 54 s (bands at 97 k-points) and 1.8 min (bands at 35 k-points) on 16 vCPUs.", "Together these used 3.0 vCPU-hours."]}}